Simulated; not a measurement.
{"formula": "SrAuZn2Sn", "space_group": "Imm2", "property": "relaxed structure and formation energy", "method": {"name": "r²SCAN", "program": "dft", "known_error": "On alloys and other crystals with few anions or none in our tests, it missed measured formation enthalpies by 0.05 eV per atom and volumes by 1.5% on average. Its competing phases and elements may have used any of our builds. Put on one zero, their energies agreed within 0.13 meV per atom in nine of ten, but about one magnetic run in fifty ended in another state."}, "notes": ["A learned potential took the relaxation's first steps, and DFT finished it. No distortion of lower symmetry was looked for, except any that an order of spins or orbitals brings, so the crystal may be unstable against one.", "The values with spin–orbit coupling rest on a further run, with no atom moved. All the others leave it out.", "The hull is built from a list of measured and predicted phases of these elements, in the same method. Most of those were relaxed by a learned potential and then loosely by DFT, which in a few left the potential's cell as it was.", "In our tests the cohesive energies of 22 transition metals missed by 0.4 eV per atom on average, and a compound carries its elements' errors in proportion.", "The states at the Fermi level are averaged over about 0.1 eV.", "A label such as Zn1 counts that element's sites, in the structure's order.", "The formation energy is relative to fcc Sr (ferromagnetic in r²SCAN, unlike the real metal; the moments lower that metal by about 8 meV per Sr atom), fcc Au, hcp Zn and grey Sn.", "Our list of phases has no other structure of this formula, so none was compared.", "r²SCAN puts grey tin, the reference for Sn, about 0.1 eV per atom too far below white tin, the metal (against the real difference in Mehl et al., arXiv:2010.07168). So a metal's formation energy can be about 0.1 eV too high for each Sn atom, as our fit to measured intermetallics also finds, with a wide scatter. That changes its energy above the hull only where elemental Sn is a competing phase."], "structure": {"cell": {"a": 4.356, "b": 4.434, "c": 11.575}, "sites": [["Sr", "2a", 0, 0, 0], ["Au", "2a", 0, 0, 0.3932], ["Zn", "2a", 0, 0, 0.614], ["Zn", "2b", 0, 0.5, 0.7468], ["Sn", "2b", 0, 0.5, 0.2496]], "relaxed_in": "r²SCAN", "before_relaxation": {"source": "a calculated one from the Alexandria database", "space_group": "Imm2", "cell": {"a": 4.396, "b": 4.442, "c": 11.825}, "sites": [["Sr", "2a", 0, 0, 0], ["Au", "2a", 0, 0, 0.3941], ["Zn", "2a", 0, 0, 0.6119], ["Zn", "2b", 0, 0.5, 0.7494], ["Sn", "2b", 0, 0.5, 0.249]]}}, "values": {"formation_energy_eV_per_atom": -0.465, "energy_above_hull_meV_per_atom": 59, "cohesive_energy_eV_per_atom": 2.75, "band_gap_eV": 0.0, "states_at_fermi_level_per_eV_per_atom": 0.41, "unenhanced_sommerfeld_coefficient_mJ_per_K2_per_mol_of_atoms": 0.97, "density_g_per_cm3": 7.93, "volume_Å3_per_atom": 22.36, "magnetic_order": "none", "formation_energy_with_spin_orbit_eV_per_atom": -0.472, "band_gap_with_spin_orbit_eV": 0.0, "states_at_fermi_level_with_spin_orbit_per_eV_per_atom": 0.41, "dimensions_of_bonding": 3, "is_polar": true, "nearest_neighbours_Å": {"Au–Zn": 2.56, "Zn–Sn": 2.69, "Zn–Zn": 2.7, "Sr–Au": 3.34}, "neighbours": {"Sr": "4 Au at 3.34 Å, 8 Zn (4 at 3.38, 2 at 3.59 and 2 at 3.67 Å) and 4 Sn (2 at 3.63 and 2 at 3.64 Å)", "Au": "3 Zn (1 at 2.56 and 2 at 2.76 Å), 2 Sn at 2.77 Å and 4 Sr at 3.34 Å", "Zn1": "1 Au at 2.56 Å, 2 Sn at 2.69 Å, 2 Zn at 2.70 Å and 4 Sr at 3.38 Å", "Zn2": "2 Zn at 2.70 Å, 2 Au at 2.76 Å, 4 Sn at 3.11 Å and 4 Sr (2 at 3.59 and 2 at 3.67 Å) [distorted cuboctahedron]", "Sn": "6 Zn (2 at 2.69 and 4 at 3.11 Å), 2 Au at 2.77 Å and 4 Sr (2 at 3.63 and 2 at 3.64 Å) [distorted cuboctahedron]"}, "lowest_mixture_of_other_formulas": [{"formula": "SrAuSn", "space_group": "Pnma", "share_of_atoms": 0.498, "formation_energy_eV_per_atom": -0.815, "structure_is_from": "the Materials Project"}, {"formula": "Sr4Zn51", "space_group": "R-3", "share_of_atoms": 0.349, "formation_energy_eV_per_atom": -0.219, "structure_is_from": "the Materials Project"}, {"formula": "SrAu4Zn9", "space_group": "I4/mcm", "share_of_atoms": 0.118, "formation_energy_eV_per_atom": -0.346, "structure_is_by_analogy": true}, {"formula": "Sn", "share_of_atoms": 0.034}], "energy_above_that_mixture_meV_per_atom": 59}, "notes_on_the_results": {"notes": ["No lower state came from starting with parallel spins."]}, "run_times": {"relaxation_and_ground_state": ["The learned potential PET-MAD, first guess at the structure, which DFT may not use (5 atoms): 12 s on 4 vCPUs (AMD EPYC).", "r²SCAN single point, 5 runs (5 atoms): from 12 s (288 k-points, light settings) to 30 s (864 k-points) on 4 vCPUs (Intel Xeon), summing to 89 s.", "r²SCAN relaxation (5 atoms, 432 k-points, 5 steps): 32 s on 4 vCPUs (Intel Xeon).", "r²SCAN single point with band energies (5 atoms, 392 k-points, bands at 306 k-points): 52 s on 4 vCPUs (Intel Xeon).", "r²SCAN single point with density of states (5 atoms, 243 k-points, 1,944-point k-mesh for the density of states): 11 s on 4 vCPUs (AMD EPYC).", "r²SCAN+SOC single point with density of states (5 atoms, 243 k-points, 1,944-point k-mesh for the density of states): 52 s on 16 vCPUs (Intel Xeon).", "Together these used 27 vCPU-minutes."]}}